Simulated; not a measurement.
{"formula": "C9H11BrN2O4", "space_group": "P2_1", "property": "orbital make-up of the electronic states", "method": {"name": "r²SCAN+rVV10, with Löwdin's projections of the states", "program": "our DFT code", "known_error": "In our tests on 61 crystals, our DFT code and VASP agreed within 0.05 eV on a centre and 1 point on a share nine times in ten, but another choice of orbitals often changes a share by 10 to 60% of itself, and typically moves a centre by 0.1 eV, or by 0.3 for an early metal's d and 0.7 for a metal's p."}, "notes": ["Our DFT code projects the states on free atoms' orbitals, made orthogonal by Löwdin's method, and our own script averages over energy, so counts and shares are approximate.", "A shell's centre is the mean energy of the middle 80% of its filled states, over all its element's atoms, and its marks are the means around their 10% and 90% points. Its count includes its share of the bonds, so a formally empty shell has one too.", "What a shell has below the lowest energy that is counted, as in the 2s bands of N, O and F, is left out, so its count can be short.", "Energies are from the valence-band top, and states are counted down to −12 eV. A shell may have gaps between its marks, so its centre is a mean and needn't be a level. Weight in a distant band can pull a mark far out, and the centre too.", "The shares of the highest filled and the lowest empty state are means over any states that are degenerate with them. Those within 0.3 eV can differ, since a flatter band nearby can outweigh that state.", "The rest of the states lies in shells that aren't named, such as most elements' outer s, or in no orbital, as between the atoms.", "These states are calculated without spin–orbit coupling, which would split Br 4p.", "The remaining notes are on the crystal's structure and ground state.", "In a crystal of molecules, the gap in r²SCAN+rVV10 was typically 35 to 45% narrower than by G₀W₀ in our tests."], "values": {"filled_shells": {"C 2p": {"electrons_per_atom": 2.7, "centre_eV": -4.33, "lower_mark_eV": -8.8, "upper_mark_eV": -0.5}, "H 1s": {"electrons_per_atom": 0.6, "centre_eV": -5.51, "lower_mark_eV": -9.3, "upper_mark_eV": -2.4}, "O 2p": {"electrons_per_atom": 4.5, "centre_eV": -3.28, "lower_mark_eV": -7.8, "upper_mark_eV": -0.6}, "N 2p": {"electrons_per_atom": 2.9, "centre_eV": -7.28, "lower_mark_eV": -8.8, "upper_mark_eV": -4.7}, "Br 4p": {"electrons_per_atom": 5.6, "centre_eV": -0.31, "lower_mark_eV": -1.0, "upper_mark_eV": -0.1}}, "shares_within_0.3_eV_of_the_valence_band_top_percent": {"Br 4p": 50, "C 2p": 32, "O 2p": 15, "N 2p": 1, "H 1s": 1, "the rest": 1}, "shares_within_0.3_eV_of_the_conduction_band_bottom_percent": {"O 2p": 42, "C 2p": 28, "N 2p": 26, "H 1s": 1, "the rest": 3}, "shares_of_the_highest_filled_state_percent": {"C 2p": 51, "O 2p": 30, "Br 4p": 17, "H 1s": 1, "the rest": 1}, "shares_of_the_lowest_empty_state_percent": {"O 2p": 41, "C 2p": 29, "N 2p": 25, "H 1s": 1, "the rest": 3}}, "structure": {"cell": {"a": 5.546, "b": 7.246, "c": 13.579, "beta": 92.55}, "sites": [["C", "2a", 0.0068, 0, 0.3454], ["C", "2a", 0.0704, 0.7808, 0.1348], ["C", "2a", 0.0925, 0.8014, 0.5994], ["C", "2a", 0.1116, 0.3759, 0.361], ["C", "2a", 0.1461, 0.6141, 0.6043], ["C", "2a", 0.2127, 0.0712, 0.3031], ["C", "2a", 0.2643, 0.2591, 0.3125], ["C", "2a", 0.2901, 0.9051, 0.142], ["C", "2a", 0.3796, 0.9494, 0.2479], ["H", "2a", 0.0246, 0.0379, 0.8299], ["H", "2a", 0.0328, 0.3534, 0.659], ["H", "2a", 0.0726, 0.1357, 0.1022], ["H", "2a", 0.1497, 0.5217, 0.3686], ["H", "2a", 0.2194, 0.0392, 0.01], ["H", "2a", 0.3052, 0.5607, 0.5703], ["H", "2a", 0.3726, 0.1696, 0.0929], ["H", "2a", 0.4251, 0.3145, 0.2806], ["H", "2a", 0.409, 0.8181, 0.2862], ["H", "2a", 0.4356, 0.8339, 0.1056], ["H", "2a", 0.4451, 0.5164, 0.7567], ["O", "2a", 0.1146, 0.6235, 0.1811], ["O", "2a", 0.1176, 0.3217, 0.9092], ["O", "2a", 0.2549, 0.0893, 0.5756], ["O", "2a", 0.397, 0.8592, 0.494], ["N", "2a", 0.2337, 0.0744, 0.0839], ["N", "2a", 0.2594, 0.9254, 0.5528], ["Br", "2a", 0.2727, 0.8247, 0.8814]], "relaxed_in": "r²SCAN+rVV10", "starting_structure": "a measured one from the Crystallography Open Database"}, "ground_state": {"method": "r²SCAN+rVV10", "program": "our DFT code", "energy_above_hull_meV_per_atom": 298, "magnetic_order": "none"}, "notes_on_the_results": {"notes": ["The remaining notes are on the crystal's structure and ground state.", "Its volume ends 7% smaller than in the measured structure from which it began. The calculation leaves out thermal and zero-point expansion."]}, "run_times": {"this_property": ["Our DFT code, r²SCAN+rVV10 single point with density of states (54 atoms, 60 k-points, 320-point k-mesh for the density of states): 2.6 min on 16 vCPUs (AMD EPYC)."]}}